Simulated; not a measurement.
{"formula": "Na3Pr2TbTe6", "space_group": "C2/m", "property": "relaxed structure and formation energy", "method": {"name": "r²SCAN+rVV10", "program": "our DFT code"}, "notes": ["A learned potential took the relaxation's first steps, and DFT finished it. No distortion of lower symmetry was looked for, except any that an order of spins or orbitals brings, so the crystal may be unstable against one.", "The values with spin–orbit coupling rest on a further run, with no atom moved. All the others leave it out. In our tests on six compounds, our DFT code and VASP differed by 0.01 eV per atom on average in the coupling's effect on the formation energy.", "The hull is built from a list of measured and predicted phases of these elements, in the same method. Most of those were relaxed by a learned potential and then loosely by DFT, which in a few left the potential's cell as it was.", "A label such as Na1 counts that element's sites, in the structure's order.", "The formation energy is relative to bcc Na, double hcp Pr, hcp Tb (taken without spin, though weak 5d moments would lower that metal by about 20 meV per atom in r²SCAN with 4f frozen) and trigonal Te.", "Our list of phases has no other structure of this formula, so none was compared.", "Pr and Tb are calculated as trivalent, with their 4f electrons held in the core, so those moments and levels are left out. Their PAW files are pslibrary's, regenerated with an added f projector that was set by agreement with VASP.", "Holding 4f in the core leaves false steps in formation energy from one lanthanide to the next. The energy above the hull mostly cancels these steps. A frozen 4f shell overstates the lanthanides' contraction. In our r²SCAN tests against measured cells, insulators' volumes were typically 2% too large with Pr or Nd and 1 to 2% too small with Dy to Tm, against 0.5% too large with Y, La or Lu.", "The gap in r²SCAN+rVV10 is typically 20 to 30% too narrow, by our tests.", "With spin–orbit coupling a gap in r²SCAN+rVV10 is usually too narrow, so it needn't be nearer the real one than the gap without.", "Its values with spin–orbit coupling are our DFT code's without it, plus the changes that VASP finds in r²SCAN, since our DFT code can't add it with our PAW files that hold 4f electrons in the core."], "values": {"formation_energy_eV_per_atom": -1.574, "energy_above_hull_meV_per_atom": 2, "band_gap_eV": 1.39, "gap_is_direct": false, "least_direct_gap_eV": 1.9, "density_g_per_cm3": 5.41, "volume_Å3_per_atom": 32.61, "magnetic_order_without_4f_moments": "none", "formation_energy_with_spin_orbit_eV_per_atom": -1.56, "band_gap_with_spin_orbit_eV": 1.1, "least_direct_gap_with_spin_orbit_eV": 1.81, "dimensions_of_bonding": 3, "is_polar": false, "nearest_neighbours_Å": {"Tb–Te": 3.11, "Pr–Te": 3.19, "Na–Te": 3.2}, "neighbours": {"Na1": "6 Te (4 at 3.21 and 2 at 3.28 Å) [NaTe₆ octahedron, angles 86 to 94°]", "Na2": "6 Te (2 at 3.20, 2 at 3.23 and 2 at 3.26 Å) [NaTe₆ octahedron, angles 86 to 93°]", "Pr": "6 Te at 3.19 Å [PrTe₆ octahedron]", "Tb": "6 Te at 3.11 Å [TbTe₆ octahedron]", "Te1": "1 Tb at 3.11 Å, 2 Pr at 3.19 Å and 3 Na (2 at 3.23 and 1 at 3.28 Å)", "Te2": "1 Tb at 3.11 Å, 2 Pr at 3.19 Å and 3 Na (1 at 3.20, 1 at 3.21 and 1 at 3.26 Å)"}, "lowest_mixture_of_other_formulas": [{"formula": "NaPrTe2", "space_group": "Fd-3m", "share_of_atoms": 0.667, "formation_energy_eV_per_atom": -1.577, "structure_is_from": "the Materials Project"}, {"formula": "NaTbTe2", "space_group": "R-3m", "share_of_atoms": 0.333, "formation_energy_eV_per_atom": -1.575, "structure_is_by_analogy": true}], "energy_above_that_mixture_meV_per_atom": 2}, "structure": {"cell": {"a": 7.795, "b": 13.502, "c": 7.877, "beta": 109.27}, "sites": [["Na", "2a", 0, 0, 0], ["Na", "4g", 0, 0.3308, 0], ["Pr", "4h", 0, 0.1663, 0.5], ["Tb", "2d", 0, 0.5, 0.5], ["Te", "4i", 0.256, 0, 0.742], ["Te", "8j", 0.2431, 0.3374, 0.742]], "relaxed_in": "r²SCAN+rVV10", "before_relaxation": {"source": "a calculated one from the Alexandria database", "space_group": "C2/m", "cell": {"a": 7.851, "b": 13.602, "c": 8.015, "beta": 109.09}, "sites": [["Na", "2a", 0, 0, 0], ["Na", "4g", 0, 0.331, 0], ["Pr", "4h", 0, 0.1663, 0.5], ["Tb", "2d", 0, 0.5, 0.5], ["Te", "4i", 0.2545, 0, 0.738], ["Te", "8j", 0.2419, 0.3373, 0.7381]]}}, "notes_on_the_results": {"notes": ["Through its 6 Te, each Na shares edges with 6 Na, 4 Pr and 2 Tb, and corners with 4 Pr and 2 Tb. Through its 6 Te, Pr shares edges with 6 Na, 3 Pr and 3 Tb, and corners with 6 Na. Through its 6 Te, Tb shares edges with 6 Na and 6 Pr, and corners with 6 Na.", "No moments survive from a start with parallel spins.", "The band gap is indirect, from Γ to the zone-boundary point k = (0, 1, 0). The least direct gap lies at the zone-boundary point k = (0.5, 0.5, −0.5). Here k is in the reciprocal axes of the conventional cell.", "In VASP's r²SCAN, the gap with spin–orbit coupling is 1.13 eV, against 1.42 eV without it. Its band edges weren't searched for again with spin–orbit coupling, so its gap with that may be too wide."], "on_the_method": {"known_error": "On compounds with a large volume per atom in our tests, it missed measured formation enthalpies by 0.06 eV per atom and volumes by 1.7% on average. Its competing phases and elements may have used any of our builds. Put on one zero, their energies agreed within 0.13 meV per atom in nine of ten, but about one magnetic run in fifty ended in another state."}}, "run_times": {"relaxation_and_ground_state": ["The learned potential PET-OMat, first guess at the structure, which DFT may not use (12 atoms): 8 s on 4 vCPUs (AMD EPYC).", "Our DFT code, r²SCAN+rVV10 single point (12 atoms, 3×3×3 k-mesh, spin-polarised): 22 s on 4 vCPUs (Intel Xeon).", "Our DFT code, r²SCAN+rVV10 single point (12 atoms, 108 k-points): 16 s on 16 vCPUs (Intel Xeon).", "Our DFT code, r²SCAN+rVV10 relaxation (12 atoms, 3×3×3 k-mesh, 5 steps): 9 s on 16 vCPUs (Intel Xeon).", "Our DFT code, r²SCAN+rVV10 single point with band energies, 2 runs (12 atoms, 3×3×3 k-mesh): 11 s (bands at 52 k-points) and 25 s (bands at 81 k-points) on 16 vCPUs (Intel Xeon).", "Our DFT code, r²SCAN+rVV10 single point with band energies (12 atoms, 3×3×3 k-mesh, bands at 15 k-points): 27 s on 4 vCPUs (Intel Xeon)."]}}